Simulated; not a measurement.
{"formula": "Cu3(SeO3)2Br2", "space_group": "C2/m", "property": "refractive index and optical absorption", "method": {"name": "r²SCAN+rVV10 by independent particles, moved to HSE06's gap, without excitons, local fields, phonons or spin–orbit coupling", "program": "dft", "known_error": "We have no test on magnets, and in our tests on 54 other crystals with direct gaps over 1.2 eV, it missed the refractive index measured below the gap by 3% on average."}, "notes": ["The onsets share the error of HSE06's gap. In our tests on nine magnetic oxides of copper, HSE06's gap was always wider than the measured one, by 1.4 eV on average.", "The remaining notes are on the crystal's structure and ground state.", "Without a U, the gap in r²SCAN+rVV10 of a compound with moments on an open d shell can be several times too narrow.", "r²SCAN+rVV10 can choose the wrong magnetic order, or give one to a crystal that really has none."], "caution": "Some of these results are doubtful; see the notes after them.", "structure": {"cell": {"a": 9.035, "b": 6.17, "c": 7.97, "beta": 108.84}, "sites": [["Cu", "2a", 0, 0, 0], ["Cu", "4i", 0.4036, 0, 0.1456], ["Se", "4i", 0.1665, 0, 0.7522], ["Br", "4i", 0.2859, 0, 0.3713], ["O", "4i", 0.3558, 0, 0.8739], ["O", "8j", 0.0882, 0.1915, 0.8648]], "relaxed_in": "r²SCAN+rVV10", "starting_structure": "a calculated one, made by putting other elements into a structure from the Materials Project or the Crystallography Open Database and relaxing it with the learned potential PET-OMat"}, "values": {"refractive_index_at_long_wavelengths": 2.12, "electronic_permittivity": 4.48, "refractive_index_at_589_nm": 2.26, "refractive_index_at_589_nm_by_polarisation": {"at 49° from a": 1.89, "at 30° from c": 2.38, "along b": 2.45}, "birefringence_at_long_wavelengths": 0.406, "birefringence_at_589_nm": 0.557, "abbe_number": 7.7, "onset_of_direct_absorption_at_1_per_μm_eV": 2.96, "onset_above_band_gap_eV": 0.24, "onset_of_direct_absorption_at_10_per_μm_eV": 3.02, "direct_absorption_at_589_nm_per_μm": 0, "efficiency_of_an_ideal_solar_cell_0.5_μm_thick_by_direct_absorption_percent": 4.9}, "ground_state": {"method": "r²SCAN+rVV10", "program": "dft", "energy_above_hull_meV_per_atom": 0, "magnetic_order": "antiferromagnetic"}, "notes_on_the_results": {"notes": ["Every transition is moved up by 1.85 eV, which makes the least direct gap 2.83 eV, as in HSE06. The band gap in HSE06 is 2.73 eV, and without phonons nothing is absorbed between the two.", "The transition across r²SCAN+rVV10's least direct gap is forbidden or nearly so: its Kane energy 2|p|²/m is under 0.01 eV. The first transition at that point whose mean Kane energy is 1 eV or more lies 3.05 eV higher.", "Some polarisation reaches 1 per μm at 2.95 eV, and at 3.09 eV all of them do, a spread of 0.13 eV. The first polarisation lies along b and the last at 9° from a, 90° apart.", "Up to 10 eV, the mean ε₂, smoothed by 0.1 eV, has peaks of 4.2 at 3.4 eV, 4.2 at 3.8 eV, 3.8 at 6.3 eV and 4.1 at 9.3 eV.", "Sunlight (AM1.5G) offers 3.7 mA/cm² above the band gap of 2.73 eV, of which a film 500 nm thick on a mirror, with no reflection at its front, absorbs 2.2 by direct transitions. With only the radiative loss of a perfect absorber with that gap, a film's efficiency would be 4.9%. That is as uncertain as the absorption near the edge.", "The shift exceeds the gap that it corrects, so the strength of the absorption near the edge is uncertain. Where that absorption is strong, the index is uncertain too, even at long wavelengths. In a magnet one shift for all transitions is crude, and those within an ion's own shell, which colour many such crystals, are missing. Local fields would lower the index and the absorption most for light polarised perpendicular to its layers. In our tests on four layered semiconductors, that index less the one within the layers was 0.2 to 0.6 too high, so a large birefringence may be half the real one, and a small one many times too small or of the wrong sign."]}, "run_times": {"this_property": ["HSE06 single point with band energies (26 atoms, 24 k-points, bands at 6 k-points, spin-polarised): 77 s on 16 vCPUs (Intel Xeon).", "r²SCAN+rVV10 single point with independent-particle optics (26 atoms, 96 k-points, 24-point k-mesh for the optics, 225 bands, k·p interpolation between the k-points, spin-polarised): 2.7 min on 16 vCPUs (Intel Xeon).", "r²SCAN+rVV10 single point with independent-particle optics (26 atoms, 96 k-points, 1 k-point for the optics, 35 empty bands, spin-polarised): 4.2 min on 16 vCPUs (Intel Xeon).", "Together these used 2.2 vCPU-hours."]}}